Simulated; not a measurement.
{"formula": "YCo2Si4", "space_group": "Pnma", "property": "electric field gradients and quadrupole couplings", "method": {"name": "r²SCAN", "program": "dft", "known_error": "In our tests on 74 crystals, 83 quadrupole couplings of various elements lay typically 10% from the measured ones, and within 25% four times in five, though small ones can be far off."}, "notes": ["The gradients are for atoms at rest. Vzz is the tensor's principal value of largest size. A coupling is the size of eQVzz/h, for the isotope's tabulated quadrupole moment Q (Stone, IAEA, INDC(NDS)-0833, 2021). A site's number counts its element's sites in the structure's order.", "The remaining notes are on the crystal's structure and ground state.", "r²SCAN puts the magnetic metals Cr, Fe and Co too low in energy beside many of their compounds, so one that has been made can seem unstable, most of all where that element is among its competing phases."], "caution": "Some of these results are doubtful; see the notes after them.", "structure": {"cell": {"a": 16.148, "b": 3.885, "c": 6.185}, "sites": [["Y", "4c", 0.1406, 0.25, 0.0126], ["Co", "4c", 0.2112, 0.25, 0.4872], ["Co", "4c", 0.4658, 0.25, 0.2465], ["Si", "4c", 0.0656, 0.25, 0.529], ["Si", "4c", 0.2969, 0.25, 0.7881], ["Si", "4c", 0.3197, 0.25, 0.183], ["Si", "4c", 0.4739, 0.25, 0.634]], "relaxed_in": "r²SCAN", "starting_structure": "a calculated one from the Alexandria database"}, "values": {"sites": {"Y": {"Vzz_1e21_V_per_m2": 4.39, "asymmetry": 0.03}, "Co1": {"Vzz_1e21_V_per_m2": 2.18, "asymmetry": 0.79, "Vzz_axis": "at 79° to its shortest bond (to Si)", "isotope": "59Co", "quadrupole_coupling_size_MHz": 22.1, "highest_NQR_line_MHz": 4.43}, "Co2": {"Vzz_1e21_V_per_m2": 2.05, "asymmetry": 0.86, "Vzz_axis": "at 71° to its shortest bond (to Si)", "isotope": "59Co", "quadrupole_coupling_size_MHz": 20.8, "highest_NQR_line_MHz": 4.1}, "Si1": {"Vzz_1e21_V_per_m2": -1.2, "asymmetry": 0.25}, "Si2": {"Vzz_1e21_V_per_m2": 4.17, "asymmetry": 0.05}, "Si3": {"Vzz_1e21_V_per_m2": 3.23, "asymmetry": 0.27}, "Si4": {"Vzz_1e21_V_per_m2": 4.18, "asymmetry": 0.11}}}, "ground_state": {"method": "r²SCAN", "program": "dft", "energy_above_hull_meV_per_atom": 92, "magnetic_order": "none"}, "notes_on_the_results": {"notes": ["By Löwdin's projections, Co1's d orbitals hold 8.07 electrons, and dxy + dx²−y² − (dxz + dyz)/2 − dz² is 0.00, with z along the axis of Vzz; Co2's d orbitals hold 8.06 electrons, and dxy + dx²−y² − (dxz + dyz)/2 − dz² is +0.06, with z along the axis of Vzz. These counts move charge from anions to cations, so they compare only between sites with like neighbours, and to about 0.03 electron. A positive imbalance makes Vzz more positive, but uneven p orbitals, which aren't counted, often outweigh it.", "At Y, Si1, Si2, Si3 and Si4, a coarser mesh of k-points may change the gradient by up to a quarter, or by 0.04 × 10²¹ V/m² where it is small.", "Where the asymmetry is near 1, Vzz's sign and axis say little."]}, "run_times": {"this_property": ["r²SCAN single point with electric field gradients, 2 runs (28 atoms): 12 s (140 k-points) and 29 s (294 k-points) on 16 vCPUs.", "r²SCAN single point (28 atoms, 224 k-points): 62 s on 16 vCPUs (Intel Xeon).", "Together these used 27 vCPU-minutes."]}}